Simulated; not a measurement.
{"formula": "Ca2PbSe3", "space_group": "Immm", "property": "refractive index and optical absorption", "method": {"name": "r²SCAN with spin–orbit coupling, by independent particles, with the shift that would give HSE06's gap without the coupling, and without excitons, local fields or phonons", "program": "dft", "known_error": "In our tests it missed 15 measured gaps of compounds of Tl, Pb or Bi by 0.4 eV on average, mostly too low, and eight refractive indices were 4% too high."}, "notes": ["Each transition is smeared by 0.1 eV, which limits how well an onset is placed.", "The remaining notes are on the crystal's structure and ground state.", "The gap in r²SCAN+rVV10 is typically 20 to 30% too narrow, by our tests.", "With spin–orbit coupling a gap in r²SCAN+rVV10 is usually too narrow, so it needn't be nearer the real one than the gap without."], "structure": {"cell": {"a": 4.227, "b": 6.005, "c": 12.77}, "sites": [["Ca", "4i", 0, 0, 0.3348], ["Pb", "2a", 0, 0, 0], ["Se", "2d", 0.5, 0, 0.5], ["Se", "4j", 0.5, 0, 0.174]], "relaxed_in": "r²SCAN+rVV10", "starting_structure": "a calculated one from the Alexandria database"}, "values": {"refractive_index_at_long_wavelengths": 2.82, "electronic_permittivity": 7.97, "refractive_index_at_589_nm": 3.83, "refractive_index_at_589_nm_by_polarisation": {"along a": 3.01, "along b": 5.48, "along c": 3.01}, "birefringence_at_long_wavelengths": 0.421, "birefringence_at_589_nm": 2.467, "abbe_number": null, "onset_of_direct_absorption_at_1_per_μm_eV": 1.98, "onset_above_band_gap_eV": 0.0, "onset_of_direct_absorption_at_10_per_μm_eV": 2.13, "direct_absorption_at_589_nm_per_μm": 7.2, "efficiency_of_an_ideal_solar_cell_0.5_μm_thick_by_direct_absorption_percent": 22.9}, "ground_state": {"method": "r²SCAN+rVV10", "program": "dft", "energy_above_hull_meV_per_atom": 17, "magnetic_order": "none"}, "notes_on_the_results": {"notes": ["Every transition is moved up by 0.20 eV, which without the coupling would make the least direct gap 2.53 eV, as in HSE06. The coupling narrows r²SCAN's least direct gap by 0.55 eV, to 1.78 eV, which the shift makes 1.98 eV. The band gap is taken as 1.98 eV too, since the change in r²SCAN's would leave the one in HSE06 at 1.99 eV, above that direct gap.", "The absorption at 589 nm is rough: near that height above the edge, a sum on this k-mesh without the coupling is up to 20% off the converged absorption.", "Some polarisation reaches 1 per μm at 1.98 eV, and at 2.11 eV all of them do, a spread of 0.13 eV. By axis, it is first reached at 2.09 eV along a, 1.98 eV along b and 2.11 eV along c.", "Up to 9 eV, the mean ε₂, smoothed by 0.1 eV, has peaks of 8.7 at 2.3 eV, 8.8 at 3.6 eV and 13 at 4.9 eV.", "Light of 589 nm lies above the direct gap, so the index there is the real part of a complex one, which we haven't tested and which can change fast with the wavelength. The mean index doesn't rise from 656 nm to 486, where it is 3.36 and 2.60, so it has no Abbe number.", "The mean indices, the absorption, its onsets and the efficiency are from n and k averaged over the three principal polarisations, whose permittivities are the eigenvalues of the complex tensor. The electronic permittivity is the mean of those eigenvalues in the static limit, and so needn't be the mean index squared. At 589 nm the three polarisations have indices of 3.01, 3.01 and 5.48, and coefficients 4πk/λ of 0.95, 1.2 and 19 per μm. Where the polarisations differ much, a real film or powder can be far from their mean, depending on its grains' size and orientation.", "Sunlight (AM1.5G) offers 15.0 mA/cm² above the band gap of 1.98 eV, of which a film 500 nm thick on a mirror, with no reflection at its front, absorbs 14.8. With only the radiative loss of a perfect absorber with that gap, a film's efficiency would be 22.9%.", "Without the coupling, by the same functional and shift, absorption would reach 1 per μm at 2.53 eV, which is 0.03 eV above its band gap of 2.50 eV; the spread between polarisations would be 0.79 eV; the index at 589 nm would be 3.07; a film's efficiency would be 11.9%."]}, "run_times": {"this_property": ["r²SCAN single point, 2 runs (6 atoms): 3 s (72 k-points) and 10 s (243 k-points) on 4 vCPUs.", "r²SCAN single point with band energies, 2 runs (6 atoms, 72 k-points): 4 s (bands at 29 k-points) and 14 s (bands at 80 k-points) on 4 vCPUs.", "HSE06 single point with band energies (6 atoms, 72 k-points, bands at 3 k-points): 24 s on 16 vCPUs (Intel Xeon).", "r²SCAN+SOC single point with band energies (6 atoms, 72 k-points, with a search for the band edges over many further k-points): 8 s on 16 vCPUs (AMD EPYC).", "r²SCAN+SOC single point with independent-particle optics (6 atoms, 135 k-points, 8,640-point k-mesh for the optics, 162 bands): 14 min on 16 vCPUs (Intel Xeon).", "r²SCAN single point with independent-particle optics (6 atoms, 135 k-points, 8,640-point k-mesh for the optics, 81 bands): 34 s on 16 vCPUs (AMD EPYC).", "r²SCAN single point with independent-particle optics (6 atoms, 120 k-points, 60-point k-mesh for the optics, 81 bands, k·p interpolation between the k-points): 41 s on 4 vCPUs (Intel Xeon).", "Together these used 4.2 vCPU-hours."]}}